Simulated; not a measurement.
{"formula": "Cr2N", "space_group": "P-31m", "property": "relaxed structure and ground state", "method": {"name": "r²SCAN", "program": "ABINIT 10.8.3", "in_general": "The crystal is relaxed with density functional theory in ABINIT, a plane-wave PAW code, using r²SCAN, a meta-GGA functional, with spin. DFT starts from a learned potential's guess (PET-MAD or PET-OMat) where that lies near the starting structure, and from the starting structure too where the guess goes far. A few collinear magnetic orders are tried wherever a moment survives, and the relaxation keeps the starting symmetry unless such an order lowers it. All this is at 0 K, for perfectly ordered crystals, without zero-point energy, spin–orbit coupling, a Hubbard U or long-range dispersion forces. ABINIT's PAW files are the JTH set, which was made with PBE.", "caveats": ["In our tests r²SCAN made most magnetic metals' net moments too large, a few by over half. A weak moment can be several times too large, and even a large one may not be real.", "With this program's PAW files, the formation energies of some oxides, nitrides and fluorides lay 0.04 to 0.07 eV per atom from another program's in tests."]}, "notes": ["In our tests r²SCAN made most magnetic metals' net moments too large, a few by over half. A weak moment can be several times too large, and even a large one may not be real."], "values": {"volume_Å3_per_atom": 10.29, "density_g_per_cm3": 6.35, "formation_energy_eV_per_atom": -0.438, "band_gap_eV": 0.0, "magnetic_order": "antiferromagnetic", "net_spin_moment_μB_per_formula_unit": 0.0, "largest_atomic_spin_moment_μB": 2.0}, "structure": {"cell": {"a": 4.856, "c": 4.535}, "sites": [["Cr", "6k", 0.3352, 0, 0.2456], ["N", "1a", 0, 0, 0], ["N", "2d", "1/3", "2/3", 0.5]], "relaxed_in": "r²SCAN", "starting_structure": "a measured one from the Crystallography Open Database", "before_relaxation": {"space_group": "P-31m", "cell": {"a": 4.811, "c": 4.477}, "sites": [["Cr", "6k", 0.333, 0, 0.2491], ["N", "1a", 0, 0, 0], ["N", "2d", "1/3", "2/3", 0.5]]}}, "measured": ["Measured at an unlisted temperature: a = 4.811 Å and c = 4.477 Å (Cabana et al., Inorganic Chemistry, 2004; COD 4311894). The relaxed volume is 3.2% larger. In the measured cell, the relaxed fractional coordinates put every atom within 0.02 Å of its measured place."], "notes_on_the_results": {"notes": ["Relaxed Cr₂N: space group P-31m, 9 atoms in the primitive cell, 10.29 Å³ per atom, 6.35 g/cm³", "Neighbours: Cr has 3 N (1 at 1.97 and 2 at 1.98 Å) and 12 Cr at 2.74 to 2.82 Å. N1 has 6 Cr at 1.97 Å [NCr₆ octahedron]. N2 has 6 Cr at 1.98 Å [NCr₆ octahedron].", "Formation energy: −0.438 eV per atom, from antiferromagnetic bcc Cr (space group Im-3m) and N₂ molecules.", "Magnetism: antiferromagnetic, with no net moment. Spins are opposed in 2/3 of the Cr–Cr pairs at 2.74 Å and in 2/3 at 2.76 Å. The spins form alternating (100) layers, 1.4 Å apart. The pairs that N bridges at over 140° are Cr–N–Cr at 3.95 Å (180°) and 3.97 Å (180°), all parallel. The moments within atomic spheres, whose radii are about 0.4 of each atom's shortest bond and so grow with it, are Cr ±2.00 and ±1.72; N1 ±0.14; N2 ±0.09 μB.", "This is the lowest state found from 27 collinear starts (three more did not converge). On one structure close to the final one, rougher runs with fewer k-points give the states these energies in meV per Cr, by the share of Cr–Cr pairs that are opposed: this order (2/3 at 2.74 Å, 2/3 at 2.76 Å, 2/3 at 2.81 Å, none at 3.95 Å and none at 3.97 Å), −258; all at 2.74 Å, 1/3 at 2.76 Å, 63% at 2.81 Å, all at 3.95 Å and 1/3 at 3.97 Å, −185; none at 2.74 Å, 2/3 at 2.76 Å, 59% at 2.81 Å, none at 3.95 Å and 2/3 at 3.97 Å, −151; none at 2.74 Å, none at 2.76 Å, 1/3 at 2.81 Å, none at 3.95 Å and all at 3.97 Å (1.3 μB on Cr), −32; parallel (1.2 μB on Cr), 0; all at 2.74 Å, all at 2.76 Å, 1/3 at 2.81 Å, all at 3.95 Å and all at 3.97 Å (1.5 μB on Cr), +59. With each relaxed and with the full k-points, this state lies 222 meV per Cr below parallel spins. The list leaves out further states, from −22 up.", "This order strains the crystal by up to 1.1% and shifts atoms by up to 0.08 Å, which is averaged out in the structure above. Before that averaging, 2/3 of Cr has 3 N (1 at 1.97, 1 at 1.99 and 1 at 2.00 Å) and 1/3 has 3 N at 1.97 Å.", "Band gap (r²SCAN): none, so it is a metal. The density of states at the Fermi level, averaged over about 0.1 eV, is 0.42 per eV per atom."]}, "run_times": {"this_calculation": ["ABINIT, r²SCAN single point, 37 runs: from 1.8 min (9 atoms, 7×7×7 k-mesh, light settings) to 3.1 h (18 atoms, 192 k-points, spin-polarised, light settings) on 16 vCPUs, summing to 15 h.", "The learned potential PET-OMat, finite-difference Hessian to precondition DFT's relaxation, 10 runs: from 7 s (9 atoms) to 19 s (18 atoms) on 4 vCPUs, summing to 98 s.", "ABINIT, r²SCAN relaxation, 10 runs (spin-polarised): from 19 min (9 atoms, 7×7×7 k-mesh, 5 steps) to 2.1 h (18 atoms, 150 k-points, 7 steps) on 16 vCPUs, summing to 13 h.", "ABINIT, r²SCAN single point, with its SCF unconverged, 6 runs (9 atoms, 7×7×7 k-mesh, spin-polarised, light settings): 2.0 to 5.3 h each on 16 vCPUs, summing to 20 h.", "ABINIT, check of an input that wasn't run, unfinished, 3 runs: 1 to 2 s each on 16 vCPUs (AMD EPYC), summing to 5 s.", "ABINIT, r²SCAN single point with band energies (18 atoms, 240 k-points, bands at 205 k-points, spin-polarised): 98 min on 16 vCPUs (AMD EPYC).", "Together these used 806 vCPU-hours."]}}